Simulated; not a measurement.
{"formula": "SrMg2S3", "space_group": "P-3m1", "property": "point defect", "of": {"defect": "N on S's site", "site": ["S", "2d", "1/3", "2/3", 0.8029]}, "method": {"name": "r²SCAN supercell at one k-point, searched from several starting structures in PBEsol, corrected for its size, and set against HSE06's band edges", "program": "VASP 6.6.1, with our DFT code for the band edges and the permittivity, and pydefect 0.10.1 for the correction", "known_error": "Twenty-four acceptors' levels were 0.26 eV from measured ones on average, and mostly too deep; formation energies were 0.5 eV off for Schottky and Frenkel pairs, nearly all in halides, and a like calculation of neutral oxygen vacancies was 0.8 eV off."}, "notes": ["The remaining notes are on the crystal's structure and ground state.", "The gap in r²SCAN is typically 20 to 30% too narrow, by our tests."], "caution": "Some of these results are doubtful; see the notes after them.", "values": {"host_band_gap_eV": 3.54, "stable_charges": null, "transition_levels": [{"charges": "+3/+2", "above_valence_band_eV": 0.24, "below_conduction_band_eV": 3.29}, {"charges": "+2/+1", "above_valence_band_eV": null, "below_conduction_band_eV": null}, {"charges": "+1/0", "above_valence_band_eV": null, "below_conduction_band_eV": null}, {"charges": "0/-1", "above_valence_band_eV": 1.04, "below_conduction_band_eV": 2.5}], "formation_energy_with_fermi_level_at_valence_band_top_eV": {"+3": 0.7, "+2": 0.94, "+1": null, "0": 2.51, "-1": 3.54}, "formation_energy_with_fermi_level_in_mid_gap_eV": 1.77, "growth_for_these_energies": {"favours_the_defect": "most", "chemical_potentials_from_elements_at_0_K_eV": {"N": -1.03, "S": -2.5}, "in_equilibrium_with": ["the phases into which the crystal would decompose, in its place", "N₂ gas at 1000 K and 1 bar", "solid MgS from the Materials Project", "solid Mg₃N₂ from the Materials Project"]}, "unpaired_electrons": {"+3": 2, "+2": 1, "+1": 0, "0": 1, "-1": 0}, "capture_of_a_carrier": {"charge_before": 0, "captures": "electron", "zero_phonon_line_eV": 2.5, "relaxation_energy_eV": 1.19, "mean_phonon_energy_meV": 27, "huang_rhys_factor": 44.7, "classical_barrier_to_nonradiative_capture_eV": 0.36, "emission_peak_if_radiative_eV": 1.31, "emission_width_at_300_K_eV": 0.61}}, "structure": {"cell": {"a": 3.875, "c": 9.542}, "sites": [["Sr", "1a", 0, 0, 0], ["Mg", "2d", "1/3", "2/3", 0.3461], ["S", "1b", 0, 0, 0.5], ["S", "2d", "1/3", "2/3", 0.8029]], "relaxed_in": "r²SCAN", "starting_structure": "a calculated one from the Open Quantum Materials Database"}, "ground_state": {"method": "r²SCAN", "program": "our DFT code", "energy_above_hull_meV_per_atom": 76, "magnetic_order": "none"}, "notes_on_the_results": {"notes": ["Charges from +3 to −1 were calculated, in a supercell of 54 atoms whose images lie 11.6 Å apart. There, at one mean-value k-point, away from Γ, VASP relaxed 22 defect structures with PBEsol, and then, with r²SCAN, the best at each charge that the defect held. A relaxation stops, often at its first step in the second functional, once it is predicted to gain under 4 meV more in the first or 8 meV in the second, and that gain is counted. One that runs out of steps may have up to 50 meV left. The size correction (after Kumagai and Oba) uses a static permittivity of 13.7 to 15.2 by axis. Of two sites it is on the one that is lowest at a charge of −1, by 0.12 eV in PBEsol. Its other charges were started only there, and on another site its levels may differ.", "Aligned by the mean electrostatic potential, HSE06's valence-band top lies 0.43 eV below r²SCAN's, and its conduction-band bottom 0.12 eV above r²SCAN's, whose gap is 2.99 eV with the supercell's settings. Unless it is said below, a deep level stays put while those edges move, so its depth changes by that edge's shift.", "At a charge of −1, it has 3 Mg at 2.20 Å and 3 Sr at 2.68 Å, where S had 3 Mg at 2.65 Å and 3 Sr at 2.92 Å. At a charge of 0, with one unpaired electron and 84% of the atoms' spin on one N, it has 2 Mg at 2.24 Å and 3 Sr at 2.57 to 2.82 Å, where S had 3 Mg at 2.65 Å and 3 Sr at 2.92 Å (of which 1 Mg is now 3.26 Å away), and lies 0.3 Å off the site. At a charge of +2, with one unpaired electron and 72% of the atoms' spin on one N, it has 1 S at 1.68 Å and 2 Mg at 2.13 Å, where S had 3 Mg at 2.65 Å and 3 Sr at 2.92 Å (of which 3 Sr are now 3.81 to 5.05 Å away and 1 Mg is now 3.88 Å away), and lies 2.3 Å off the site. At a charge of +3, with two unpaired electrons and 83% of the atoms' spin on one N and one S, it has 1 S at 1.59 Å and 2 Mg at 2.26 Å, where S had 3 Mg at 2.65 Å and 3 Sr at 2.92 Å (of which 3 Sr are now 3.79 to 5.05 Å away and 1 Mg is now 3.89 Å away), and lies 2.3 Å off the site.", "At a charge of +1 it or the atoms near it can rearrange, but the best such structure that was found misses being stable by 0.32 eV where it comes nearest: it has 1 S at 1.74 Å and 3 Mg at 2.09 to 2.12 Å, where S had 3 Mg at 2.65 Å and 3 Sr at 2.92 Å (of which 3 Sr are now 4.35 to 5.35 Å away and 1 Mg is now 3.83 Å away), and lies 2.6 Å off the site.", "These energies put the crystal 76 meV per atom above its competing phases of other formulas, so it is taken as level with them, which narrows the chemical potentials' range or fixes them.", "At a charge of 0 the defect can capture an electron from the conduction-band bottom, which frees 2.50 eV. The atoms then move, by 4.5 amu^½ Å in mass-weighted distance, and give 1.19 eV to phonons, so the emission peaks at 1.31 eV. Of that relaxation, 0.28 eV is the correction for the cell's size, mostly for the ions' polarisation beyond it. The motion and its forces are only those within the cell. By the forces that set off that motion, the phonons' mean energy is 27 meV, and so the Huang–Rhys factor is 45. That makes the band 0.42 eV wide at half its height in the cold, and 0.61 eV at 300 K. The two states' parabolas cross 0.36 eV up, which is the classical barrier to capture without light. Any error in HSE06's gap passes into these energies. Stiff modes rule the phonons' mean energy, so the Huang–Rhys factor is a lower bound. In our tests in GaN, this method's emission peaks were 0.15 to 0.9 eV too low.", "That near the valence-band top, and at so high a charge, (+3/+2) may not lie in the gap at all, given the error of the correction for the cell's size.", "The closed shell at a charge of +1 came out unstable beside a stable open one, from whose structure it wasn't started. So a lower form or spin of it may have been missed, and its energy and levels aren't settled.", "These numbers aren't settled, and are only for information. The charges that came out stable are +3, +2, 0 and −1. With the Fermi level at the valence-band top, the formation energy came out at 2.04 eV at a charge of +1. Counted from the valence-band top, the runs put the level (+2/0) at 0.78 eV.", "N₂ is taken as no richer than at 1000 K and 1 bar, and all else is at 0 K. No growth is in equilibrium with so unstable a crystal. Its own atoms' chemical potentials are on average 0.08 eV higher than those that are used, and one element's may be many times that, which would shift the formation energies, but not the levels.", "The level (+3/+2) lies inside r²SCAN's own valence band, and would leave the gap if it moved with that edge to HSE06's. Each charge's spin was chosen at a k-point that splits degenerate levels, and in PBEsol unless another came close there, so a higher one may be the true one. At a charge of +2 and +3 it has moved so far that it is really an interstitial beside a vacancy. Only the nearest neighbours are listed, so longer bonds may be left out. HSE06 often makes so wide a gap too narrow, by a few tenths of an eV or, in the widest, by over 2 eV, so levels may lie further from one edge or both than is given, and one just inside the true gap may be missed. The edges' error also passes into the formation energies of charged states, and of those with a shallow or localised carrier."]}, "run_times": {"this_property": ["Our DFT code, r²SCAN single point (6 atoms, 72 k-points): 7 s on 4 vCPUs (Intel Xeon).", "Our DFT code, HSE06 single point with band energies (6 atoms, 50 k-points, bands at 2 k-points): 9 s on 16 vCPUs (AMD EPYC).", "Our DFT code, r²SCAN single point with band energies (6 atoms, 144 k-points, bands at 4 k-points): 8 s on 4 vCPUs (Intel Xeon).", "Our DFT code, r²SCAN DFPT Γ-point phonons, permittivity and Born charges with their ground state (6 atoms, 72 k-points, further k-points of its own for the field's response): 21 s on 4 vCPUs (Intel Xeon).", "pydefect, finite-size charge corrections, 26 runs: 2 to 3 s each on 4 vCPUs, summing to 69 s.", "Its runs, timed or not, include those on the perfect crystal, and any on an element, but not those behind its hull of competing phases."]}}